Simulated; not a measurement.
{"formula": "Ca2MgAl", "space_group": "P4/mmm", "property": "electric field gradients and quadrupole couplings", "method": {"name": "r²SCAN", "program": "dft", "known_error": "In our tests on 74 crystals, 83 quadrupole couplings of various elements lay typically 10% from the measured ones, and within 25% four times in five, though small ones can be far off."}, "notes": ["The gradients are for atoms at rest. Vzz is the tensor's principal value of largest size. A coupling is the size of eQVzz/h, for the isotope's tabulated quadrupole moment Q (Stone, IAEA, INDC(NDS)-0833, 2021)."], "caution": "Some of these results are doubtful; see the notes after them.", "structure": {"cell": {"a": 5.415, "c": 3.806}, "sites": [["Ca", "2e", 0, 0.5, 0.5], ["Mg", "1a", 0, 0, 0], ["Al", "1c", 0.5, 0.5, 0]], "relaxed_in": "r²SCAN", "starting_structure": "a calculated one from the Alexandria database"}, "values": {"sites": {"Ca": {"Vzz_1e21_V_per_m2": -0.92, "asymmetry": 0.65, "isotope": "43Ca", "quadrupole_coupling_size_MHz": 0.904, "highest_NQR_line_MHz": 0.185}, "Mg": {"Vzz_1e21_V_per_m2": -0.86, "asymmetry": 0.0, "isotope": "25Mg", "quadrupole_coupling_size_MHz": 4.13, "highest_NQR_line_MHz": 1.24}, "Al": {"Vzz_1e21_V_per_m2": 1.46, "asymmetry": 0.0, "Vzz_axis": "along c", "isotope": "27Al", "quadrupole_coupling_size_MHz": 5.17, "highest_NQR_line_MHz": 1.55}}}, "ground_state": {"method": "r²SCAN", "program": "dft", "energy_above_hull_meV_per_atom": 49, "magnetic_order": "none"}, "notes_on_the_results": {"notes": ["By Löwdin's projections, Al's p orbital along the axis of Vzz holds 0.75 electrons, and the two across it 1.02 each on average. These counts move charge from anions to cations, so they compare only between sites with like neighbours, and to about 0.03 electron. In our tests such counts followed large changes of a gradient, but not always those of about 10%.", "At Ca and Mg, a coarser mesh of k-points may change the gradient by up to a quarter, or by 0.04 × 10²¹ V/m² where it is small.", "The remaining notes are on the crystal's structure and ground state.", "The crystal's relaxation began in space group Pmm2 with 4 atoms in the primitive cell, and ended within 0.03 Å of the higher symmetry of space group P4/mmm.", "Another structure of this formula, one built by analogy with a form of Ca₂MgIn, in space group Fm-3m, lies 13 meV per atom below the crystal."]}, "run_times": {"this_property": ["r²SCAN single point with electric field gradients, 2 runs (4 atoms): 11 s (8,820 k-points) and 18 s (3,520 k-points) on 16 vCPUs.", "r²SCAN single point (4 atoms, 1,872 k-points): 30 s on 4 vCPUs (Intel Xeon).", "Together these used 9.7 vCPU-minutes."]}}